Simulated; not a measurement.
{"formula": "MnBr2·4H2O", "space_group": "P2_1/c", "property": "Bader charges", "method": {"name": "r²SCAN+U+rVV10 (U = 1.7 eV on Mn), with Bader's analysis of the density", "program": "our DFT code", "known_error": "In our tests on over 100 crystals, our DFT code's and VASP's mean charges of an element differed by 0.01 e in the median, and by about 0.3 e at most, in perchlorates, where our DFT code's match a calculation with all the electrons."}, "notes": ["A Bader charge is not an oxidation state: in a salt it's usually smaller, and in an alloy it also counts how the atoms share the space.", "Our own script averages the atoms' charges, and gives any maximum of the density on a bond between two like atoms of a non-metal or metalloid to those atoms.", "The remaining notes are on the crystal's structure and ground state.", "In our tests on oxides of divalent Mn or Ni, the gap in r²SCAN with a U was mostly too narrow, by up to 1.8 eV.", "r²SCAN+U+rVV10 can choose the wrong magnetic order, or give one to a crystal that really has none."], "caution": "The crystal's structure or ground state is in some doubt; see the notes after the results.", "values": {"mean_charges_e": {"Mn": 1.54, "O": -1.26, "H": 0.62, "Br": -0.72}, "mean_basin_volumes_Å3": {"Mn": 10.8, "O": 17.1, "H": 2.1, "Br": 36.2}}, "structure": {"cell": {"a": 6.191, "b": 9.553, "c": 12.158, "beta": 110.39}, "sites": [["Mn", "4e", 0.2525, 0.1603, 0.2383], ["O", "4e", 0.0413, 0.6134, 0.1994], ["O", "4e", 0.168, 0.5325, 0.6401], ["O", "4e", 0.4767, 0.7235, 0.3309], ["O", "4e", 0.4873, 0.0211, 0.3666], ["H", "4e", -0.0087, 0.1495, 0.3804], ["H", "4e", 0.0133, 0.5695, 0.6023], ["H", "4e", 0.0615, 0.513, 0.1906], ["H", "4e", 0.2713, 0.5787, 0.6067], ["H", "4e", 0.3208, 0.6877, 0.2888], ["H", "4e", 0.3796, 0.5463, 0.0658], ["H", "4e", 0.4883, 0.1956, 0.087], ["H", "4e", 0.4904, 0.5798, 0.8539], ["Br", "4e", 0.0363, 0.6901, 0.9375], ["Br", "4e", 0.355, 0.1349, 0.8923]], "relaxed_in": "r²SCAN+U+rVV10 (U = 1.7 eV on Mn)", "starting_structure": "a measured one from the Crystallography Open Database"}, "ground_state": {"method": "r²SCAN+U+rVV10", "program": "our DFT code", "energy_above_hull_meV_per_atom": 0, "magnetic_order": "antiferromagnetic", "kind_of_order_is_decided_in_this_method": false}, "notes_on_the_results": {"notes": ["The remaining notes are on the crystal's structure and ground state.", "Its volume ends 6% smaller than in the measured structure from which it began. The calculation leaves out thermal and zero-point expansion.", "The magnetic order is undecided, since the lowest states are too close to rank with confidence.", "The gap depends on the order: in r²SCAN+U+rVV10 and on the same k-points, another state, with a net moment of 2.5 μB per formula unit, has a gap that is 0.22 eV narrower."]}, "run_times": {"this_property": ["Our DFT code, r²SCAN+U+rVV10 single point with Bader charges (60 atoms, 60 k-points, spin-polarised): 74 s on 16 vCPUs (AMD EPYC)."]}}